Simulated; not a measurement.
{"film": "amorphous Ga–Zn oxide (Ga:Zn = 1:2)", "defect": "one Cl in place of an O", "series": "Cl atoms in place of O in amorphous Ga–Zn oxide (Ga:Zn = 1:2), from site to site", "method": "Plane-wave PAW DFT in our DFT code, at the one k-point (¼, ¼, ¼) and at the film's own fixed lattice. r²SCAN found the structures, with the middle of a smooth cutoff at 330 eV in the searches and then at 540 eV. HSE06, DD-PBE0 and HISS are single points at those structures, at 510 eV. DD-PBE0 has 1/ε∞ = 0.302 of exact exchange, by the film's calculated ε∞, and HISS is a double range-separated hybrid. An even number of electrons was relaxed without spin, and then tested for a lower magnetic state in r²SCAN, but not in the hybrids. \"HSE06, relaxed\" is no single point, but has each structure converged again in HSE06. At each charge DFT relaxed starting structures about the site. Where a first round of those gave a form of the wanted sort, with an even number of electrons, a learned potential proposed more. The lowest form of that sort was taken, which needn't be the lowest in the cell. Where hops were searched, it then settled, step by step, into any lower minimum that it reaches with its charge kept, either over less than 0.2 eV or, if that minimum is no hop away, by a way no higher than its lowest hop. The film wasn't annealed about it. At +1 it's the ion Cl⁻ at the chosen O's site, or within 2.5 Å of it. At −1, r²SCAN searched for a form that traps two further electrons on metals, of which one lies within 4.2 Å of that site or of the ion. Where there is none, or the level (+1/−1) lies over the conduction edge, it's a shallow donor as far as this search shows, and any such trap is at most metastable. Its starts had the ion at or beside its site, so that form and level are for an ion that has had no time to diffuse away. Parting into a neutral vacancy and a distant ion is often lower, and is estimated apart, where both were calculated. That adds the vacancy's formation energy to that of the added ion that is its cell's lowest in r²SCAN, with no interaction or barrier. Charge 0 wasn't searched, since all three traps of one electron that we tested gave it to the band in a larger cell. A formation energy has the Fermi level at the same method's conduction edge, counts Cl from ½Cl₂ and O from ½O₂ at rest, and has Kumagai and Oba's correction for a charge's images. A level (q/q′) is the Fermi level at which those charges' lowest forms tie. Unless they say otherwise, levels are counted from the same method's conduction edge in the perfect cell, with its atoms at rest, so a positive one is in the band. The valence edge is that cell's highest filled level, and a level under it means that the holes would rather be in the band. Two charges' forms may lie at different places, and what is calculated from both then includes the energy of that move. The edges are from a 2×2×2 mesh through Γ. Electrons that spread over more than a quarter of the atoms are the band's, and give no value. Atoms' charges and spins, lengths and harmonic wavenumbers are r²SCAN's, the last with all but the defect's own atoms held. A free energy adds the ideal gases, those atoms' modes and an O₂'s spin states, less the chosen O's three modes for each O of the film that those atoms include or replace, and no other change in the film's vibrations or edges. To see whether the glass itself had relaxed, each of r²SCAN's forms was undone and relaxed, which can miss a gain. A form one hop away wasn't, and may include one. It's the end of a hop that was recorded, and others may end lower. In, Ga and Zn count as bonded to O, F or N within 2.65, 2.35 and 2.5 Å, and to Cl within 0.35 more. Two anions are bonded within 2.1 Å, or 2.3 with Cl. A metal's count of O leaves out an added O₂. Its bond to O is broken or made if it passes that length by 0.15 Å on both sides. Coordinates are in Å from the middle of the defect's anions, or from the O that has most of a lone hole, as are a form's distances to the chosen site and to other forms. The film's change leaves out any atom that is added or taken out, with its bonds.", "film's_making": "The film is modelled by 7 cubic, periodic and stoichiometric cells of 156 atoms, with no surface and no hydrogen of their own. A learned potential cooled each from a melt, at 30 K/ps from 1,900 to 700 K, at no pressure. Most compositions were cooled more slowly, but those like this one then tend to crystallise. 1 more of this film's cells was dropped for beginning to crystallise. r²SCAN relaxed the cells to zero pressure, though a cube keeps a shear stress of about 1 GPa, and aged them: it put a vacancy (neutral, and +2) or a proton at each O, or a hydride beside each metal atom, relaxed, undid that and relaxed again, and kept any form that was over 0.04 eV lower with no O–O or metal–metal bond. A wider search can still find lower ones. A sputtered or ALD film isn't made so, and its structure may differ.", "known_errors": "At 30 sites of ten such defects in three compositions, r²SCAN's search was repeated with up to twice the starts and other random shakes. Of their 55 forms, 51 kept their energy within 0.05 eV. The other four differed by 0.3 to 0.5 eV (20 to 35% of r²SCAN's mean gap), two each way, so a search can miss a lower form. The two that fell were among the five traps beside F or Cl, so the level (+1/−1) may well be too high, there by 0.15 eV. In cells four times as large, relaxed again in r²SCAN at the lower cutoff and with no new search, 55 formation energies moved by 0.13 eV, and 39 levels by 0.12 (root mean squares; both about 9% of that gap). Those of charged added O, of two holes and of two trapped electrons moved by up to 0.5. At the same structures, 16 r²SCAN levels differed in VASP by 0.04 eV, and 47 formation energies by 0.08 (root mean squares; 3 and 6% of that gap). At 15 sites this defect's formation energy at +1 was higher there, by 0.13 eV (9%) on average, for a reason that we haven't traced. From each method's conduction edge, 27 two-electron levels of added O, and of N, F or Cl in an O's place, lay on average 0.60 eV higher in r²SCAN than in the RPA with G₀W₀'s edge, and 0.42 higher in HSE06 (20 and 14% of G₀W₀'s gap). DD-PBE0's and HISS's differed from the RPA's by 2 and 4% of it (root mean squares).", "lab_check": "No energy or level of this defect in an amorphous film was compared with a measurement, so those and their trends with composition are unchecked. In crystals, the enthalpies of making ZnCl₂, GaCl₃ and InCl₃ from their metals' oxides and Cl₂, with O₂ given off, were compared with measured ones, at 298 K and with r²SCAN's harmonic modes. HSE06's were 0.06 eV off for each Cl (a root mean square; 25% of these small enthalpies), within our bar of 0.2 eV, r²SCAN's 28%, DD-PBE0's 24% and HISS's 9%. HSE06's changes between metals were off by 12% of the measured changes, within our bar of 50%. None has dispersion, which would lower these open crystals, so errors may cancel there. HSE06's gap of amorphous InGaZnO₄ is 21% under measured ones, and DD-PBE0's and HISS's are 8 to 9% over.", "cell": {"atoms": "Ga24 Zn48 O84", "side_Å": 12.56, "film's_density_g/cm³": 5.14}, "site": "cell 1, site 123 (GaZn3), an O that was chosen at random, apart from its cell's others", "that_O_in_the_perfect_film": {"its_metals_(and_how_many_O_each_has)": "Ga at 1.89 Å (5 O), Zn at 1.96 Å (4 O), Zn at 2.01 Å (4 O), Zn at 2.02 Å (4 O)", "Bader_charge_e": -1.3, "electron's_potential_energy_over_the_mean_at_O_eV": 0.22, "atoms_within_3.5_Å_of_it_xyz": "O 0.00 0.00 0.00; Ga 0.41 -1.44 1.16; Zn -1.31 -0.32 -1.43; Zn -0.65 1.17 1.50; Zn 1.82 0.85 0.24; O -1.22 -0.56 2.21; O 2.22 -0.71 1.30; O -0.17 -0.01 -2.90; O 0.85 -2.80 -0.10; O 0.95 2.18 1.86; O -3.03 -0.09 -0.58; O 2.18 1.96 -1.19; Zn 1.08 1.38 -2.75; Zn -2.99 -1.13 1.13; O -2.35 2.09 1.48"}, "cell's_gap_eV": {"r²SCAN": 1.54, "HSE06": 2.8, "DD-PBE0": 4.03, "HISS": 3.71, "HSE06, relaxed": 2.83}, "calculated_static_permittivity_in_the_correction": 10.6, "charges": [{"charge": "+1", "starting_structures": "26", "it_is": "a chloride ion", "its_anions": [{"atom": "Cl", "its_metals_(and_how_many_O_each_has)": "Zn at 2.40 Å (3 O), Ga at 2.44 Å (4 O), Zn at 2.64 Å (4 O), Zn at 2.79 Å (3 O)", "Bader_charge_e": -0.67}], "from_the_chosen_site_Å": 0.5, "film's_change": {"furthest_move": "Zn by 1.33 Å", "move_over_0.5_Å": "3 Zn and 2 O", "bonds_broken": "3 Zn–O", "bonds_made": "3 Zn–O"}, "atoms_within_3.5_Å_xyz": "Cl 0.00 0.00 0.00; Zn -0.43 1.11 2.09; Ga 0.56 -1.66 1.69; Zn -1.86 0.28 -1.85; Zn 2.73 0.42 0.40; O -0.73 -0.68 2.70; O -0.23 0.08 -2.87; Zn 1.19 1.21 -2.37; O 2.35 -0.91 1.68; O 2.34 1.75 -0.83; O -3.08 -0.13 -0.23; O 0.92 -2.99 0.38", "its_own_atoms'_wavenumbers_cm⁻¹": [264, 180, 149], "formation_energy_eV": {"r²SCAN": 1.3, "HSE06": 1.74, "DD-PBE0": 2.22, "HISS": 2.19, "HSE06, relaxed": 1.75}, "of_which_the_images'_correction_in_r²SCAN_eV": 0.08, "to_add_for_a_free_energy_eV": {"against": "1 bar of Cl₂ and 0.2 bar of O₂"}}, {"charge": "−1", "starting_structures": "50, of which 25 shared their charge with a band, or had no bond to hold it", "it_is": "a chloride ion, with two electrons trapped near it", "its_anions": [{"atom": "Cl", "its_metals_(and_how_many_O_each_has)": "Zn at 2.44 Å (4 O), Zn at 2.50 Å (2 O), Zn at 2.54 Å (4 O), Zn at 2.76 Å (4 O)", "Bader_charge_e": -0.69}], "trapped_electrons": {"of_the_highest_filled_level": "Ga with 3 O has 24% (and gains 0.84 e), Zn with 2 O has 16% (and gains 0.33 e)", "closest_of_those_metals": "Ga–Zn at 2.40 Å, against 2.83 in the perfect film"}, "from_the_chosen_site_Å": 2.26, "film's_change": {"furthest_move": "O by 1.34 Å", "move_over_0.5_Å": "5 O and 2 Zn", "bonds_broken": "1 Ga–O and 4 Zn–O", "bonds_made": "2 Ga–O and 5 Zn–O"}, "atoms_within_3.5_Å_xyz": "Cl 0.00 0.00 0.00; Zn -0.53 1.77 1.59; Zn 0.81 -1.05 2.11; Zn -0.66 -2.24 -0.99; Zn 1.95 -0.53 -1.89; O -2.24 -2.04 0.29; O -1.66 2.56 0.13; O 1.48 1.29 -2.34; O 1.06 -2.20 -1.88; Zn 2.47 1.87 0.21; O -2.08 0.78 2.26; Zn -2.49 1.57 -1.23; O 3.17 0.11 -0.42; O 1.73 0.54 2.66; Zn -3.05 -0.42 1.12; O 1.03 3.00 0.92", "its_own_atoms'_wavenumbers_cm⁻¹": [228, 183, 153], "trapped_electrons'_Kohn–Sham_level_from_the_conduction_edge_eV": {"r²SCAN": -0.42, "HSE06": -1.16, "DD-PBE0": -2.24, "HISS": -1.73, "HSE06, relaxed": -1.18}, "formation_energy_eV": {"r²SCAN": 2.6, "HSE06": 2.59, "DD-PBE0": 2.1, "HISS": 2.44, "HSE06, relaxed": 2.58}, "of_which_the_images'_correction_in_r²SCAN_eV": 0.18, "to_add_for_a_free_energy_eV": {"against": "1 bar of Cl₂ and 0.2 bar of O₂"}}], "between_the_charges'_forms_in_r²SCAN_Å": {"+1 and −1": 2.0}, "levels_from_the_conduction_edge_eV": {"(+1/−1)": {"r²SCAN": 0.65, "HSE06": 0.43, "DD-PBE0": -0.06, "HISS": 0.12, "HSE06, relaxed": 0.41}}, "stablest_of_these_charges_at_the_conduction_edge,_before_any_hop": {"r²SCAN": "+1", "HSE06": "+1", "DD-PBE0": "−1", "HISS": "+1", "HSE06, relaxed": "+1"}, "those_methods_agree_on_it": false, "formation_energy_of_this_site's_bare_vacancy,_before_any_settling_elsewhere,_by_charge_eV": {"+2": {"r²SCAN": 3.52, "HSE06": 3.9, "DD-PBE0": 4.95, "HISS": 4.86, "HSE06, relaxed": 3.92}, "0": {"r²SCAN": 3.75, "HSE06": 3.58, "DD-PBE0": 3.67, "HISS": 3.96, "HSE06, relaxed": 3.57}}, "energy_of_filling_it_from_½Cl₂,_with_electrons_at_the_conduction_edge_eV": {"from charge 0 to +1": {"r²SCAN": -2.45, "HSE06": -1.84, "DD-PBE0": -1.45, "HISS": -1.78, "HSE06, relaxed": -1.82}, "from charge +2 to +1": {"r²SCAN": -2.22, "HSE06": -2.16, "DD-PBE0": -2.73, "HISS": -2.67, "HSE06, relaxed": -2.17}}, "if_it_parts_into_that_vacancy_and_a_distant_ion": {"added_ions_compared_in_this_cell": 1, "formation_energy_of_the_lowest_at_−1_eV": {"r²SCAN": -1.34, "HSE06": -1.26, "DD-PBE0": -1.86, "HISS": -1.8, "HSE06, relaxed": -1.29}, "its_sum_with_the_neutral_vacancy's_eV": {"r²SCAN": 2.4, "HSE06": 2.32, "DD-PBE0": 1.81, "HISS": 2.16, "HSE06, relaxed": 2.29}, "that_sum_over_the_searched_form_at_−1_eV": {"r²SCAN": -0.19, "HSE06": -0.28, "DD-PBE0": -0.29, "HISS": -0.28, "HSE06, relaxed": -0.29}, "level_(+1/−1)_with_that_sum,_from_the_conduction_edge_eV": {"r²SCAN": 0.55, "HSE06": 0.29, "DD-PBE0": -0.2, "HISS": -0.01, "HSE06, relaxed": 0.27}}, "notes": ["At charge −1, in r²SCAN, the highest filled level lies within 0.55 eV of the conduction edge, so in a larger cell the band may take its electrons.", "At charge −1 the ion lies 2.3 Å from its site, so that form may be better seen as an added ion near a neutral vacancy.", "At charge −1, the film doesn't go back once the defect is undone, but in r²SCAN stays 0.14 eV over where it began.", "In r²SCAN, HSE06, HISS and relaxed HSE06 it's a shallow donor here, unless the ion can leave its site behind, and this form at −1 is at most metastable."], "note_on_the_runs": "A run of rough relaxations has up to four, with the time of all and the steps of the longest.", "run_times": ["rough r²SCAN relaxations of a search, in our DFT code, 37 runs (156 atoms): 113 to 3,479 s each on 4 vCPUs (AMD EPYC, Intel Xeon).", "relaxations with a learned potential, and not DFT (156 atoms): 5 s on one shared H100.", "r²SCAN relaxation and single point, in our DFT code, 3 runs (156 atoms): 164 to 199 s each on 8 vCPUs (AMD EPYC).", "single points in HSE06, DD-PBE0, HISS, with the search for lower states, in our DFT code, 2 runs (156 atoms): 40 to 52 s each on one H100.", "HSE06 relaxation and single point, in our DFT code, 2 runs (156 atoms): 27 to 28 s each on one H100.", "r²SCAN force constants by finite differences, in our DFT code, 3 runs (156 atoms): 210 to 838 s each on 8 vCPUs (AMD EPYC, Intel Xeon).", "the molecule Cl₂ in each method, with its modes, in our DFT code (2 atoms): 122 s on 8 vCPUs (AMD EPYC).", "the molecule O₂ in each method, in our DFT code (2 atoms): 43 s on one H200.", "rough r²SCAN relaxations of a search, in our DFT code (156 atoms): 7 s on one H200.", "r²SCAN relaxation and single point, in our DFT code (156 atoms): 11 s on one H200.", "single points in HSE06, DD-PBE0, HISS, with the search for lower states, in our DFT code (156 atoms): 33 s on one H200.", "HSE06 relaxation and single point, in our DFT code (156 atoms): 18 s on one H200.", "single points in r²SCAN, HSE06, DD-PBE0, HISS, with the search for lower states, in our DFT code (156 atoms): 92 s on one H200.", "single points in HSE06, with the search for lower states, in our DFT code (156 atoms): 30 s on one H200."]}